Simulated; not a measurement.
{"property": "XPS core-level shifts at a defect", "host": "germanium", "formula": "Ge", "space_group": "Fd-3m", "defect": "Bi on a site of Ge next to S on a site of Ge", "symbol": "Bi_Ge–S_Ge(-1)", "charge": -1, "series": ["Core-level shifts of S in germanium", "Core-level shifts of Bi in germanium", "Core-level shifts of the host's atoms around a guest on a site of Ge next to S on a site of Ge in germanium"], "method": "Every value is calculated by DFT, and not measured, in the plane-wave PAW program VASP 6.6.1. The cell has 216 sites, on the measured lattice (at 298 K, doi:10.1107/S0021889875010965), with one mean-value k-point, a cutoff of 410 eV, a finer grid for the density than usual and the PAW files Bi_d, Ge_GW and S_GW. The Ge that gets a hole has Ge_d_GW instead, whose d shell is in the valence, both with the hole and without, but not in the relaxation or the table of atoms. The start is the lowest state of this charge in an earlier search of many sites, shapes and spins, in r²SCAN and HSE06. Its relaxation is in the meta-GGA r²SCAN, as a closed shell. That state's bonds, charges and core levels are used to choose at most three atoms, within 5.5 Å of the defect. On that structure, r²SCAN, the screened hybrid HSE06 and the GGA PBEsol give each one's binding energy as the difference of two total energies (ΔSCF), without and with a whole core hole. Its electron leaves the cell, the valence electrons relax, and the atoms and the other core electrons are held. The hole has no spin, and there is no spin–orbit coupling. Such an energy holds a constant of the PAW file, so only its shift is given, from a reference in the same supercell. Our own code aligns each cell with the perfect one by its far atoms' core levels, and takes out the potential of a charged defect's images, as Kumagai and Oba's point charges (Phys. Rev. B 89, 195205) in the crystal's calculated static permittivity. Bader charges are from critic2, with the smooth valence density summed in the whole density's basins, so they can differ from all-electron ones. The warm-ups start from neutral atoms' density, which in a charged cell draws a harmless warning from VASP's mixer (BRMIX).", "definitions": "A positive shift is to a higher binding energy. It's that between two peaks of one sample, with one Fermi level, in the limit of few defects. A defect that moves the Fermi level also moves all the peaks together, which isn't counted. A charged defect's own potential is counted, with no screening by free carriers or by a nearby defect of the other sign. The initial-state part is from the Kohn–Sham core level in the ground state, and the screening part is the rest, which is negative where the electrons screen the hole better than at the reference. The final state is the one that an SCF with a closed shell reached, and there are no satellites, widths or intensities. Few atoms lie beside a dilute defect, so a shift doesn't show that its peak could be seen. A small v is a vacancy.", "lab_check": "This method missed its lab check, whose mark was a mean miss of 25%. On 36 shifts of a host's atom with one or two known bonds changed, r²SCAN's mean miss was 0.63 eV, or 56% of the measured shifts' mean size (59% in HSE06 and 52% in PBEsol). Of the 34 that were measured at 0.3 eV or more, it gave 33 the right sign and 1 almost no shift, but it gave the smaller shift of Si–H in silicon the wrong sign. All are lines of O, C, Si, Ge or As, so no metal's line was checked, and none was measured at a lone defect in a bulk crystal. They are of the same bond at a surface, at an interface or in a film, where its strain, screening and charge differ. Our shift was too large in 13 of the 14 where our defect was charged (mostly O–H), and too small in 15 of the 22 where it was neutral. On 6 shifts between two forms of a guest, mostly in heavily doped or implanted samples, r²SCAN's mean miss was 2.55 eV (89%), with every sign right. Most of that miss is from two shifts in SiO₂ between forms of opposite charge, which it made about 2.5 times too large.", "known_error": "In our tests in r²SCAN, a cell about twice as large moved 35 shifts at 16 charged defects by a mean 0.02 eV (1.5% of their mean size) and at most 0.08, and 12 shifts at 6 neutral ones by a mean 0.04 eV (6%) and at most 0.15, at a deep defect in silicon. A cutoff of 600 eV with harder PAW files for the light elements moved 20 shifts by a mean 0.01 eV (0.7%). Like atoms' core levels in the perfect cells differ by up to 0.04 eV, and mostly by under 0.01, so a shift of under 0.1 eV means little. Searching 61 defects again, with three times the random moves, found a lower state at 7 of their 183 stable charges (4%).", "notes": ["With one k-point, atoms that should be alike beside a deep defect in silicon can differ in their places and shifts, and the most shifted of them is the one given. This host's narrow gap probably gives it the same error.", "In our tests on a few gas molecules, the frozen core of this PAW file for S made S 2p shifts about 6% larger than all-electron ΔSCF's in PySCF.", "Bi's PAW file holds its 5s and 5p shells frozen. It wasn't tested, but in our tests on gas molecules such files made W's and Pt's 4f shifts 31 and 4% larger than all-electron ΔSCF's in PySCF."], "lines": [{"line": "S 2p", "atom": "S1", "which": "the defect's own S", "neighbours_in_r²SCAN": "3 Ge at 2.27 to 2.84 Å", "Bader_charge_in_r²SCAN_e": -0.85, "against": "the line of S_Ge(0) in the same crystal", "note": "With the hole in the reference the lowest empty level lies only 0.03 eV in PBEsol above the highest filled one, at this k-point. So some charge may have fallen towards that hole, or another final state may lie close by, and this shift is less sure.", "shift_eV": {"r²SCAN": -1.02, "HSE06": -1.04, "PBEsol": -0.91}, "agreement_between_methods": "The three methods agree on the sign. They span 0.13 eV, or 13% of their mean size.", "parts_in_r²SCAN_eV": {"initial_state": -1.11, "screening": 0.09}, "alignment_and_images_included_in_r²SCAN_eV": -0.1, "reference_sites_in_r²SCAN": [{"neighbours": "3 Ge at 2.38 Å", "Bader_charge_e": -0.79}]}, {"line": "Bi 4f", "atom": "Bi2", "which": "the defect's own Bi", "neighbours_in_r²SCAN": "4 Ge at 2.71 to 3.17 Å and 1 S at 3.19 Å", "Bader_charge_in_r²SCAN_e": 0.29, "against": "the line of Bi_Ge(+1) in the same crystal", "shift_eV": {"r²SCAN": -0.99, "HSE06": -0.97, "PBEsol": -0.89}, "agreement_between_methods": "The three methods agree on the sign. They span 0.10 eV, or 11% of their mean size.", "parts_in_r²SCAN_eV": {"initial_state": -0.95, "screening": -0.04}, "alignment_and_images_included_in_r²SCAN_eV": -0.29, "reference_sites_in_r²SCAN": [{"neighbours": "4 Ge at 2.68 to 2.69 Å", "Bader_charge_e": 0.04}]}, {"line": "Ge 2p", "atom": "Ge5", "which": "the Ge whose bonds the defect changes most, or one of several such, which is on or near a site of its own, 2.3 Å from the nearest part of the defect", "neighbours_in_r²SCAN": "1 S at 2.27 Å and 3 Ge at 2.42 to 2.49 Å", "Bader_charge_in_r²SCAN_e": 0.27, "against": "the line of Ge in the perfect crystal", "shift_eV": {"r²SCAN": 0.16, "HSE06": 0.19, "PBEsol": 0.12}, "agreement_between_methods": "The three methods agree on the sign. They span 0.07 eV, or 45% of their mean size.", "parts_in_r²SCAN_eV": {"initial_state": 0.14, "screening": 0.02}, "alignment_and_images_included_in_r²SCAN_eV": -0.09, "reference_sites_in_r²SCAN": [{"neighbours": "4 Ge at 2.45 Å", "Bader_charge_e": 0.0}]}], "structure_in_r²SCAN": {"shape": "One S lies between the sites, with 3 Ge at 2.27 to 2.84 Å. One Bi lies 0.60 Å from a 4-fold site of Ge, with 4 Ge at 2.71 to 3.17 Å and 1 S at 3.19 Å. A 4-fold site of Ge is empty, 1.36 Å from the S and 1.88 Å from the Bi. Those two atoms are 3.19 Å apart.", "largest_force_eV_per_Å": 0.03, "triplet_above_the_closed_shell_at_this_structure_and_k_point_eV": 0.41, "nearest_and_most_shifted_atoms": {"columns": "atom, x, y and z (Å from the defect's middle), Bader charge (e), and initial-state shift (eV; Bi 4f, Ge 2p and S 2p) from its own site in the perfect crystal, or for one of the defect's own atoms from its reference. The initial-state shifts of Ge are rough here, with the d shell frozen, which has moved them by up to 0.6 eV, or more than their size", "rows": ["S1 0.671 1.175 -0.670 -0.85 -1.11", "Bi2 -0.846 -1.187 0.846 +0.29 -0.95", "Ge3 1.383 -1.481 -1.384 +0.06 -0.78", "Ge4 1.651 1.692 1.316 +0.27 +0.13", "Ge5 -1.316 1.691 -1.650 +0.27 +0.13", "Ge6 -2.663 -2.892 -0.223 -0.06 -0.25", "Ge7 0.222 -2.893 2.664 -0.06 -0.25", "Ge8 -2.643 -0.014 2.643 -0.07 -0.37", "Ge9 0.174 2.970 -3.108 +0.04 -0.23", "Ge10 3.108 2.971 -0.175 +0.04 -0.23", "Ge11 2.871 -0.090 -2.872 +0.03 -0.24", "Ge12 1.604 4.289 -1.604 +0.03 -0.15", "Ge13 4.369 1.399 -1.584 +0.00 -0.15", "Ge14 1.584 1.399 -4.369 +0.00 -0.15", "Ge15 -2.725 2.909 -0.105 -0.01 -0.13", "Ge16 0.105 2.910 2.726 -0.01 -0.13", "Ge17 1.643 -4.279 1.242 -0.01 -0.28", "Ge18 -1.242 -4.279 -1.644 -0.01 -0.28", "Ge19 3.020 -2.886 -0.237 -0.03 -0.47", "Ge20 0.238 -2.886 -3.021 -0.03 -0.47"]}, "references": {"Bi_Ge(+1)": "One Bi lies on a 4-fold site of Ge, with 4 Ge at 2.68 to 2.69 Å.", "S_Ge(0)": "One S lies between the sites, with 3 Ge at 2.38 Å. A 4-fold site of Ge is empty, 1.08 Å from the S."}, "primitive_cell_Å": ["0.0000 2.8289 -2.8289", "-2.8285 -2.8288 0.0000", "0.0000 2.8289 2.8289"], "supercell_matrix": [[3, 6, 3], [3, 0, 3], [3, 0, -3]], "nearest_image_Å": 17}, "run_times": ["r²SCAN relaxation in VASP, with core levels and a triplet's single point, 3 runs (216 atoms): 1,543 to 1,751 s each on 16 vCPUs (AMD EPYC).", "r²SCAN relaxation of the perfect cell in VASP, with core levels (216 atoms): 403 s on 16 vCPUs (AMD EPYC).", "r²SCAN single point in VASP, and its Bader charges in critic2, 4 runs (216 atoms): 734 to 1,126 s each on 16 vCPUs (AMD EPYC, Intel Xeon).", "r²SCAN single points without a core hole and with each, in VASP, from a semilocal warm-up, 5 runs (216 atoms): 749 to 1,438 s each on 16 vCPUs (AMD EPYC, Intel Xeon).", "HSE06 single point without a core hole, in VASP, from a semilocal warm-up, 6 runs (216 atoms): 1,335 to 2,820 s each on 16 vCPUs (AMD EPYC, Intel Xeon).", "HSE06 single point with a core hole, in VASP, from a semilocal warm-up, 6 runs (216 atoms): 1,590 to 2,224 s each on 16 vCPUs (AMD EPYC, Intel Xeon).", "PBEsol single points without a core hole and with each, in VASP, from a semilocal warm-up, 5 runs (216 atoms): 379 to 652 s each on 16 vCPUs (AMD EPYC, Intel Xeon).", "PBEsol single point without a core hole, in VASP, from a semilocal warm-up (216 atoms): 180 s on 16 vCPUs (AMD EPYC)."]}